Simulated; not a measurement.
{"series": "decomposition of an adsorbed fragment, as the site changes (reaction: SiCl₂* → SiCl* + Cl*; crystal: Ge; face: (001)-2×1; cover of the other sites: none)", "what_changes": "the site", "about": "These values are gathered from the members' own records, and the series may have further members that aren't given here. A pair of members is compared in the methods that have both. The methods disagree on it if two put it in opposite orders, each by more than any stated margin, and it's otherwise too close to tell if one is within that margin. Signs are counted likewise. A percentage is null where the mean size is within the margin. Agreement between methods doesn't show that they're right.", "quantities": [{"quantity": "the barrier from the lowest earlier minimum on the surface to the saddle, in eV", "methods_and_checks": ["Plane-wave PAW DFT on slabs in the DFT code, with no zero-point terms. A learned potential proposed the structures, r²SCAN+rVV10 converged them, and any other method is a single point on those. This sort of step missed our check against measurements. Against a barrier that we estimated from the measured lifetime of SiH₃ on Si(001) and an assumed prefactor, with zero-point terms added and the lowest of our mechanisms, r²SCAN+rVV10 was 0.34 eV too low (36% of its size). On the same structures the error was 0.34 eV (37%) in HSE06-D3(BJ), 0.53 eV (56%) in rev-vdW-DF2, 0.40 eV (43%) in RPBE. RPBE has no dispersion term, so can put a state that dispersion binds, as it does a large adsorbed molecule, far too high. The methods' agreement is therefore also counted without it."], "members": [{"member": "bridging neighbouring atoms of two dimers in one row (Ge and Ge)", "r²SCAN+rVV10": 0.67, "HSE06-D3(BJ)": 0.69, "rev-vdW-DF2": 0.58, "RPBE": 0.6}, {"member": "bridging the two atoms of one dimer (Ge and Ge)", "r²SCAN+rVV10": 0.85, "HSE06-D3(BJ)": 0.91, "rev-vdW-DF2": 0.66, "RPBE": 0.74}], "agreement": {"margin": 0.03, "all methods but RPBE": {"on_each_member's_sign": {"agree": 2, "disagree": 0}, "on_each_pair's_order": {"agree": 1, "disagree": 0}}, "all methods": {"on_each_member's_sign": {"agree": 2, "disagree": 0}, "on_each_pair's_order": {"agree": 1, "disagree": 0}}, "HSE06-D3(BJ) against r²SCAN+rVV10": {"on_each_member's_sign": {"agree": 2, "disagree": 0}, "on_each_pair's_order": {"agree": 1, "disagree": 0}, "mean_difference": 0.04, "mean_absolute_difference_as_percent_of_the_mean_size": 5.3, "mean_absolute_difference_in_changes_between_members_as_percent_of_their_mean_size": 22.2}, "rev-vdW-DF2 against r²SCAN+rVV10": {"on_each_member's_sign": {"agree": 2, "disagree": 0}, "on_each_pair's_order": {"agree": 1, "disagree": 0}, "mean_difference": -0.14, "mean_absolute_difference_as_percent_of_the_mean_size": 18.4, "mean_absolute_difference_in_changes_between_members_as_percent_of_their_mean_size": 55.6}, "RPBE against r²SCAN+rVV10": {"on_each_member's_sign": {"agree": 2, "disagree": 0}, "on_each_pair's_order": {"agree": 1, "disagree": 0}, "mean_difference": -0.09, "mean_absolute_difference_as_percent_of_the_mean_size": 11.8, "mean_absolute_difference_in_changes_between_members_as_percent_of_their_mean_size": 22.2}}}, {"quantity": "the largest rise on the whole way from the reactants to the products, any desorption included, in eV", "methods_and_checks": ["Plane-wave PAW DFT on slabs in the DFT code, with no zero-point terms. A learned potential proposed the structures, r²SCAN+rVV10 converged them, and any other method is a single point on those. This sort of step missed our check against measurements. Against a barrier that we estimated from the measured lifetime of SiH₃ on Si(001) and an assumed prefactor, with zero-point terms added and the lowest of our mechanisms, r²SCAN+rVV10 was 0.34 eV too low (36% of its size). On the same structures the error was 0.34 eV (37%) in HSE06-D3(BJ), 0.53 eV (56%) in rev-vdW-DF2, 0.40 eV (43%) in RPBE. RPBE has no dispersion term, so can put a state that dispersion binds, as it does a large adsorbed molecule, far too high. The methods' agreement is therefore also counted without it."], "members": [{"member": "bridging neighbouring atoms of two dimers in one row (Ge and Ge)", "r²SCAN+rVV10": 0.67, "HSE06-D3(BJ)": 0.69, "rev-vdW-DF2": 0.58, "RPBE": 0.6}, {"member": "bridging the two atoms of one dimer (Ge and Ge)", "r²SCAN+rVV10": 0.85, "HSE06-D3(BJ)": 0.91, "rev-vdW-DF2": 0.66, "RPBE": 0.74}], "agreement": {"margin": 0.03, "all methods but RPBE": {"on_each_member's_sign": {"agree": 2, "disagree": 0}, "on_each_pair's_order": {"agree": 1, "disagree": 0}}, "all methods": {"on_each_member's_sign": {"agree": 2, "disagree": 0}, "on_each_pair's_order": {"agree": 1, "disagree": 0}}, "HSE06-D3(BJ) against r²SCAN+rVV10": {"on_each_member's_sign": {"agree": 2, "disagree": 0}, "on_each_pair's_order": {"agree": 1, "disagree": 0}, "mean_difference": 0.04, "mean_absolute_difference_as_percent_of_the_mean_size": 5.3, "mean_absolute_difference_in_changes_between_members_as_percent_of_their_mean_size": 22.2}, "rev-vdW-DF2 against r²SCAN+rVV10": {"on_each_member's_sign": {"agree": 2, "disagree": 0}, "on_each_pair's_order": {"agree": 1, "disagree": 0}, "mean_difference": -0.14, "mean_absolute_difference_as_percent_of_the_mean_size": 18.4, "mean_absolute_difference_in_changes_between_members_as_percent_of_their_mean_size": 55.6}, "RPBE against r²SCAN+rVV10": {"on_each_member's_sign": {"agree": 2, "disagree": 0}, "on_each_pair's_order": {"agree": 1, "disagree": 0}, "mean_difference": -0.09, "mean_absolute_difference_as_percent_of_the_mean_size": 11.8, "mean_absolute_difference_in_changes_between_members_as_percent_of_their_mean_size": 22.2}}}, {"quantity": "the reaction energy, in eV", "methods_and_checks": ["Plane-wave PAW DFT on slabs in the DFT code, with no zero-point terms. A learned potential proposed the structures, r²SCAN+rVV10 converged them, and any other method is a single point on those. This sort of step missed our check against measurements. Against a barrier that we estimated from the measured lifetime of SiH₃ on Si(001) and an assumed prefactor, with zero-point terms added and the lowest of our mechanisms, r²SCAN+rVV10 was 0.34 eV too low (36% of its size). On the same structures the error was 0.34 eV (37%) in HSE06-D3(BJ), 0.53 eV (56%) in rev-vdW-DF2, 0.40 eV (43%) in RPBE. RPBE has no dispersion term, so can put a state that dispersion binds, as it does a large adsorbed molecule, far too high. The methods' agreement is therefore also counted without it."], "members": [{"member": "bridging neighbouring atoms of two dimers in one row (Ge and Ge)", "r²SCAN+rVV10": 0.02, "HSE06-D3(BJ)": 0.02, "rev-vdW-DF2": 0.04, "RPBE": 0.15}, {"member": "bridging the two atoms of one dimer (Ge and Ge)", "r²SCAN+rVV10": 0.32, "HSE06-D3(BJ)": 0.35, "rev-vdW-DF2": 0.17, "RPBE": 0.29}], "agreement": {"margin": 0.03, "all methods but RPBE": {"on_each_member's_sign": {"agree": 1, "disagree": 0, "too_close_to_tell": 1}, "on_each_pair's_order": {"agree": 1, "disagree": 0}}, "all methods": {"on_each_member's_sign": {"agree": 1, "disagree": 0, "too_close_to_tell": 1}, "on_each_pair's_order": {"agree": 1, "disagree": 0}}, "HSE06-D3(BJ) against r²SCAN+rVV10": {"on_each_member's_sign": {"agree": 1, "disagree": 0, "too_close_to_tell": 1}, "on_each_pair's_order": {"agree": 1, "disagree": 0}, "mean_difference": 0.015, "mean_absolute_difference_as_percent_of_the_mean_size": 8.8, "mean_absolute_difference_in_changes_between_members_as_percent_of_their_mean_size": 10.0}, "rev-vdW-DF2 against r²SCAN+rVV10": {"on_each_member's_sign": {"agree": 1, "disagree": 0, "too_close_to_tell": 1}, "on_each_pair's_order": {"agree": 1, "disagree": 0}, "mean_difference": -0.065, "mean_absolute_difference_as_percent_of_the_mean_size": 50.0, "mean_absolute_difference_in_changes_between_members_as_percent_of_their_mean_size": 56.7}, "RPBE against r²SCAN+rVV10": {"on_each_member's_sign": {"agree": 1, "disagree": 0, "too_close_to_tell": 1}, "on_each_pair's_order": {"agree": 1, "disagree": 0}, "mean_difference": 0.05, "mean_absolute_difference_as_percent_of_the_mean_size": 47.1, "mean_absolute_difference_in_changes_between_members_as_percent_of_their_mean_size": 53.3}}}]}